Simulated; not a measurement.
{"formula": "V4WCr3", "space_group": "Pmmm", "property": "magnetic ground state among collinear orders", "method": {"name": "r²SCAN", "program": "dft", "known_error": "On metals of V to Ni other than oxides and halides in our tests, it told rightly whether a magnet has a net moment or is an antiferromagnet in 82 of 96, made strong magnets' net moments 14% too large on average, and gave moments to 13 of 22 that have no magnetic order. Its competing phases and elements may have used any of our builds. Put on one zero, their energies agreed within 0.13 meV per atom in nine of ten, but about one magnetic run in fifty ended in another state."}, "notes": ["The moments are spins alone, and a site's is that within a sphere whose radius is about 0.4 of its atom's shortest bond.", "A label such as V1 counts that element's sites, in the structure's order.", "The values with spin–orbit coupling rest on a further run, with no atom moved and the spins started along c. All the others leave it out.", "Moments that are too large can reverse the polarisation's sign, as they do in iron.", "r²SCAN puts the magnetic metals Cr, Fe and Co too low in energy beside many of their compounds, so one that has been made can seem unstable, most of all where that element is among its competing phases.", "In our tests r²SCAN made most magnetic metals' net moments too large, a few by over half. A weak moment can be several times too large, and even a large one may not be real."], "caution": "Some of these results are doubtful; see the notes after them.", "values": {"magnetic_order": "ferrimagnetic", "kind_of_order_is_decided_in_this_method": true, "net_moment_μB_per_formula_unit": 1.6, "magnetisation_T": 0.18, "site_moments_μB": {"V1": -0.42, "V2": -0.93, "V3": -0.79, "W": 0.12, "Cr1": 1.44, "Cr2": 1.54}, "spin_polarisation_at_fermi_level_percent": -34, "with_spin_orbit": {"sizes_of_spin_moments_μB": {"V": {"from": 0.43, "to": 0.91}, "Cr": 1.49}, "net_spin_moment_μB_per_formula_unit": 1.52}, "without_it_on_the_same_k_points": {"sizes_of_spin_moments_μB": {"V": {"from": 0.42, "to": 0.92}, "Cr": 1.5}, "net_spin_moment_μB_per_formula_unit": 1.58}, "list_of_orders": [{"order": "the ground state's order (spins opposed in all of the Cr1–V3 pairs at 2.51 Å, all of the Cr2–V2 pairs at 2.53 Å, none of the Cr1–Cr1 pairs at 2.97 Å and none of the Cr2–Cr2 pairs at 2.97 Å)", "energy_meV_per_magnetic_atom": 0}, {"order": "spins opposed in half of the Cr1–V3 pairs at 2.51 Å, half of the Cr2–V2 pairs at 2.53 Å, none of the Cr1–Cr1 pairs at 2.97 Å and none of the Cr2–Cr2 pairs at 2.97 Å (0.3 to 0.8 μB on only 3/4 of the V and 0.9 to 1.5 μB on Cr)", "energy_meV_per_magnetic_atom": 19.3}, {"order": "spins opposed in half of the Cr1–V3 pairs at 2.51 Å, half of the Cr2–V2 pairs at 2.53 Å, none of the Cr1–Cr1 pairs at 2.97 Å and none of the Cr2–Cr2 pairs at 2.97 Å (0.3 to 0.8 μB on only 3/4 of the V and 0.8 to 1.5 μB on Cr)", "energy_meV_per_magnetic_atom": 19.4}]}, "structure": {"cell": {"a": 2.972, "b": 4.202, "c": 8.424}, "sites": [["V", "1a", 0, 0, 0], ["V", "1c", 0, 0, 0.5], ["V", "2r", 0, 0.5, 0.2604], ["W", "1f", 0.5, 0.5, 0], ["Cr", "1h", 0.5, 0.5, 0.5], ["Cr", "2s", 0.5, 0, 0.2565]], "relaxed_in": "r²SCAN", "starting_structure": "a calculated one from the Alexandria database"}, "ground_state": {"method": "r²SCAN", "program": "dft", "energy_above_hull_meV_per_atom": 56}, "notes_on_the_results": {"notes": ["By their coarse meshes of k-points, the list's energies can be several meV off.", "The polarisation is averaged over about 0.1 eV, and is negative since it favours the minority spin.", "Spins are opposed in all of the Cr1–V3 pairs at 2.51 Å and in all of the Cr2–V2 pairs at 2.53 Å.", "This is the lowest state found from 63 collinear starts. The list's distances and energies, per magnetic atom, are from rougher runs with fewer k-points, on the structure relaxed from parallel spins. Some spins of a parallel start turned over by themselves, so there is no relaxed parallel state to compare with. The list leaves out further states, from +22 up. The atoms that count as magnetic here are 3/4 of the V and all of the Cr."]}}